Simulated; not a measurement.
{"series": "Ions by the loss of NEt2 from TaClₙ(NEt2), in the gas", "what_changes": "the number of Cl ligands, n", "about": "These values are gathered from the members' own records, and the series may have further members that aren't given here. A pair of members is compared in the methods that have both. The methods disagree on it if two put it in opposite orders, each by more than any stated margin, and it's otherwise too close to tell if one is within that margin. Signs are counted likewise. A percentage is null where the mean size is within the margin. Agreement between methods doesn't show that they're right.", "quantities": [{"quantity": "the threshold at 0 K of dissociative attachment, with the electron on what is lost, in eV", "methods_and_checks": ["A threshold is the least energy that an electron has to bring for the parts at rest, with no barrier or resonance calculated, and a negative one means that the step gives out energy. Single points in PySCF, in a triple-zeta basis with diffuse functions (quadruple zeta for CCSD(T)), on ωB97X-D3(BJ) structures, with a shared spin–orbit shift and, unless the value is vertical, zero-point energy. A member may never have been made. Each ion has the lowest form that any start reached. Other isomers weren't searched for, and may lie lower. Thresholds of attachment aren't checked against measurements."], "members": [{"member": "e⁻ + Ta(NEt2) → Ta + NEt2⁻", "note": "In the reference determinant of B2GP-PLYP-D3(BJ), Ta(NEt2) is a mixture of spins (⟨S²⟩ is 2.19, against 2.00 for a pure triplet), which makes B2GP-PLYP-D3(BJ) less sure. One determinant may give only part of the spin–orbit lowering of the free Ta, so thresholds that produce it may be too high.", "ωB97M-V": 2.69, "PBE0-D3(BJ)": 2.95, "r²SCAN-D4": 3.05, "B2GP-PLYP-D3(BJ)": 2.92, "CCSD(T)": 2.8}, {"member": "e⁻ + TaCl4(NEt2) → TaCl4 + NEt2⁻", "ωB97M-V": 2.55, "PBE0-D3(BJ)": 2.64, "r²SCAN-D4": 2.58, "B2GP-PLYP-D3(BJ)": 2.89}], "agreement": {"margin": 0.05, "all methods": {"on_each_member's_sign": {"agree": 2, "disagree": 0}, "on_each_pair's_order": {"agree": 0, "disagree": 0, "too_close_to_tell": 1}}, "PBE0-D3(BJ) against ωB97M-V": {"on_each_member's_sign": {"agree": 2, "disagree": 0}, "on_each_pair's_order": {"agree": 1, "disagree": 0}, "mean_difference": 0.175, "mean_absolute_difference_as_percent_of_the_mean_size": 6.7, "mean_absolute_difference_in_changes_between_members_as_percent_of_their_mean_size": 121.4}, "r²SCAN-D4 against ωB97M-V": {"on_each_member's_sign": {"agree": 2, "disagree": 0}, "on_each_pair's_order": {"agree": 1, "disagree": 0}, "mean_difference": 0.195, "mean_absolute_difference_as_percent_of_the_mean_size": 7.4, "mean_absolute_difference_in_changes_between_members_as_percent_of_their_mean_size": 235.7}, "B2GP-PLYP-D3(BJ) against ωB97M-V": {"on_each_member's_sign": {"agree": 2, "disagree": 0}, "on_each_pair's_order": {"agree": 0, "disagree": 0, "too_close_to_tell": 1}, "mean_difference": 0.285, "mean_absolute_difference_as_percent_of_the_mean_size": 10.9, "mean_absolute_difference_in_changes_between_members_as_percent_of_their_mean_size": 78.6}}}, {"quantity": "the threshold at 0 K of dissociative ionisation, in eV", "methods_and_checks": ["A threshold is the least energy that an electron has to bring for the parts at rest, with no barrier or resonance calculated, and a negative one means that the step gives out energy. Single points in PySCF, in a triple-zeta basis with diffuse functions (quadruple zeta for CCSD(T)), on ωB97X-D3(BJ) structures, with a shared spin–orbit shift and, unless the value is vertical, zero-point energy. A member may never have been made. Each ion has the lowest form that any start reached. Other isomers weren't searched for, and may lie lower. The check that follows covers only the members that are marked as within it. On 16 measured thresholds of dissociative ionisation (of halomethanes, three hydrides and three carbonyls), ωB97M-V is off by a mean of 0.25 eV (2.1%), which passes the limit of 3% that was set beforehand, as do its trends."], "members": [{"member": "e⁻ + Ta(NEt2) → Ta⁺ + NEt2 + 2 e⁻", "note": "In the reference determinant of B2GP-PLYP-D3(BJ), Ta(NEt2) is a mixture of spins (⟨S²⟩ is 2.19, against 2.00 for a pure triplet), which makes B2GP-PLYP-D3(BJ) less sure. One determinant may give only part of the spin–orbit lowering of the free Ta⁺, so thresholds that produce it may be too high.", "ωB97M-V": 11.07, "PBE0-D3(BJ)": 10.92, "r²SCAN-D4": 10.9, "B2GP-PLYP-D3(BJ)": 11.21, "CCSD(T)": 11.17}, {"member": "e⁻ + TaCl4(NEt2) → TaCl4⁺ + NEt2 + 2 e⁻", "ωB97M-V": 10.46, "PBE0-D3(BJ)": 10.35, "r²SCAN-D4": 10.2, "B2GP-PLYP-D3(BJ)": 10.59}], "agreement": {"margin": 0.05, "all methods": {"on_each_member's_sign": {"agree": 2, "disagree": 0}, "on_each_pair's_order": {"agree": 1, "disagree": 0}}, "PBE0-D3(BJ) against ωB97M-V": {"on_each_member's_sign": {"agree": 2, "disagree": 0}, "on_each_pair's_order": {"agree": 1, "disagree": 0}, "mean_difference": -0.13, "mean_absolute_difference_as_percent_of_the_mean_size": 1.2, "mean_absolute_difference_in_changes_between_members_as_percent_of_their_mean_size": 6.6}, "r²SCAN-D4 against ωB97M-V": {"on_each_member's_sign": {"agree": 2, "disagree": 0}, "on_each_pair's_order": {"agree": 1, "disagree": 0}, "mean_difference": -0.215, "mean_absolute_difference_as_percent_of_the_mean_size": 2.0, "mean_absolute_difference_in_changes_between_members_as_percent_of_their_mean_size": 14.8}, "B2GP-PLYP-D3(BJ) against ωB97M-V": {"on_each_member's_sign": {"agree": 2, "disagree": 0}, "on_each_pair's_order": {"agree": 1, "disagree": 0}, "mean_difference": 0.135, "mean_absolute_difference_as_percent_of_the_mean_size": 1.3, "mean_absolute_difference_in_changes_between_members_as_percent_of_their_mean_size": 1.6}}}, {"quantity": "the threshold at 0 K of dissociative attachment, with the electron on what remains, in eV", "methods_and_checks": ["A threshold is the least energy that an electron has to bring for the parts at rest, with no barrier or resonance calculated, and a negative one means that the step gives out energy. Single points in PySCF, in a triple-zeta basis with diffuse functions (quadruple zeta for CCSD(T)), on ωB97X-D3(BJ) structures, with a shared spin–orbit shift and, unless the value is vertical, zero-point energy. A member may never have been made. Each ion has the lowest form that any start reached. Other isomers weren't searched for, and may lie lower. Thresholds of attachment aren't checked against measurements."], "members": [{"member": "e⁻ + Ta(NEt2) → Ta⁻ + NEt2", "note": "In the reference determinant of B2GP-PLYP-D3(BJ), Ta(NEt2) is a mixture of spins (⟨S²⟩ is 2.19, against 2.00 for a pure triplet), which makes B2GP-PLYP-D3(BJ) less sure. One determinant may give only part of the spin–orbit lowering of the free Ta⁻, so thresholds that produce it may be too high.", "ωB97M-V": 3.58, "PBE0-D3(BJ)": 3.38, "r²SCAN-D4": 3.43, "B2GP-PLYP-D3(BJ)": 3.8, "CCSD(T)": 3.55}, {"member": "e⁻ + TaCl4(NEt2) → TaCl4⁻ + NEt2", "note": "The singlet of TaCl4⁻ lies too close to its triplet to be sure of its spin.", "ωB97M-V": 1.28, "PBE0-D3(BJ)": 1.43, "r²SCAN-D4": 1.48, "B2GP-PLYP-D3(BJ)": 1.82}], "agreement": {"margin": 0.05, "all methods": {"on_each_member's_sign": {"agree": 2, "disagree": 0}, "on_each_pair's_order": {"agree": 1, "disagree": 0}}, "PBE0-D3(BJ) against ωB97M-V": {"on_each_member's_sign": {"agree": 2, "disagree": 0}, "on_each_pair's_order": {"agree": 1, "disagree": 0}, "mean_difference": -0.025, "mean_absolute_difference_as_percent_of_the_mean_size": 7.2, "mean_absolute_difference_in_changes_between_members_as_percent_of_their_mean_size": 15.2}, "r²SCAN-D4 against ωB97M-V": {"on_each_member's_sign": {"agree": 2, "disagree": 0}, "on_each_pair's_order": {"agree": 1, "disagree": 0}, "mean_difference": 0.025, "mean_absolute_difference_as_percent_of_the_mean_size": 7.2, "mean_absolute_difference_in_changes_between_members_as_percent_of_their_mean_size": 15.2}, "B2GP-PLYP-D3(BJ) against ωB97M-V": {"on_each_member's_sign": {"agree": 2, "disagree": 0}, "on_each_pair's_order": {"agree": 1, "disagree": 0}, "mean_difference": 0.38, "mean_absolute_difference_as_percent_of_the_mean_size": 15.6, "mean_absolute_difference_in_changes_between_members_as_percent_of_their_mean_size": 13.9}}}]}